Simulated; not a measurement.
{"formula": "Ag2MnAuCl8", "space_group": "P-1", "property": "magnetocrystalline anisotropy and orbital moments", "method": {"name": "r²SCAN with spin–orbit coupling, in the projected form, by second variation", "program": "dft", "known_error": "Our tests hardly cover such a crystal, and so don't give its error. r²SCAN has no unique form for spins that can tilt. On 60 random magnets with small cells, in the DFT code but with older PAW data and coarser k-meshes, the spin–orbit part in its multicollinear form, which we trust less, differed from the projected form's by a median of 21%, and had the other sign for 6. In the projected form, second variation came within 10% of self-consistent runs for 56 of the 58 of those that had both."}, "notes": ["These values belong to the calculated collinear order, which may well not be the real one, and another order would have others.", "With so heavy an element, second variation can be a third off a self-consistent result.", "None of the insulators with first-row d³ or high-spin d⁵ ions that we set against measurement had a measured anisotropy over 0.3 meV per magnetic atom. Where the calculated one was larger, PBE and r²SCAN have differed by as much as a factor of two or three.", "The anisotropy is for 0 K, and includes the dipolar energy. We haven't tested the orbital moments against measurements.", "The remaining notes are on the crystal's structure and ground state.", "In our tests on five chlorides and bromides, the gap in r²SCAN with a U was up to 1.5 eV too narrow.", "r²SCAN+U can choose the wrong magnetic order, or give one to a crystal that really has none."], "caution": "Some of these results are doubtful; see the notes after them.", "values": {"anisotropy_constant_MJ_per_m3": 0.22, "anisotropy_energy_meV_per_magnetic_atom": 0.39, "easy_axis": "[0.86 0.78 1]", "hard_axis": "[1 0.39 −0.70]", "direction_is_clear_of_the_known_error": null, "spin_magnetisation_T": 0.16, "orbital_moments_μB": {"spins along [0.86 0.78 1]": {"Ag": 0.003, "Mn": -0.008}, "spins along [−0.64 1 −0.16]": {"Ag": 0.005, "Mn": 0.004}}}, "structure": {"cell": {"a": 5.926, "b": 6.044, "c": 8.146, "alpha": 84.17, "beta": 83.59, "gamma": 84.32}, "sites": [["Ag", "2i", 0.4756, 0.5329, 0.7546], ["Mn", "1a", 0, 0, 0], ["Au", "1b", 0, 0, 0.5], ["Cl", "2i", 0.1922, 0.1658, 0.2615], ["Cl", "2i", 0.2516, 0.1574, 0.7995], ["Cl", "2i", 0.2468, 0.6778, 0.0199], ["Cl", "2i", 0.2623, 0.6846, 0.4902]], "relaxed_in": "r²SCAN+U (U = 1.7 eV on Mn)", "starting_structure": "a calculated one from the Alexandria database"}, "ground_state": {"method": "r²SCAN+U", "program": "dft", "energy_above_hull_meV_per_atom": 33, "magnetic_order": "ferromagnetic", "kind_of_order_is_decided_in_this_method": false}, "notes_on_the_results": {"notes": ["These values may be far off, even in sign, since it is an insulator whose Mn has 4 of one spin's d orbitals, and none of the other's, over 80% full.", "Spin–orbit coupling is added to the collinear state by second variation. In r²SCAN the spin moments within atomic spheres are Mn 3.69 μB. This calculation leaves out the U, so its moments and gap differ from the ground state's. Without spin–orbit coupling, and on a rough k-mesh, the gap is about 0.4 eV.", "The easiest direction comes out as [0.86 0.78 1]. Spins along [−0.64 1 −0.16] cost 0.389 meV per magnetic atom more, and along [1 0.39 −0.70], the hardest, 0.516. The barrier between the first two is K = 0.217 MJ/m³.", "In meV per magnetic atom, the energy along [−0.64 1 −0.16] less that along [0.86 0.78 1] is made of +0.386 from spin–orbit coupling in second variation and +0.003 from the dipolar fields between the atoms (without a sample's shape). Half the change in each element's spin–orbit energy is Ag +0.026, Mn +0.438, Au −0.022, Cl −0.053. That splits what two elements cause together equally between them, and would add up to the first part if second order were exact.", "Orbital moments are means over a site's atoms, projected on orthogonalised (Löwdin) atomic orbitals, in second variation, and positive where parallel to the atom's spin.", "The anisotropy field 2|K|/M would be 3.36 T and the hardness 3.22, but no field, magnetic hardness or energy product is given as a value where μ₀M is under 0.2 T.", "The dipolar part is summed over the spin density of the run without spin–orbit coupling. It leaves out each atom's field on itself, taking an atom to be all the points that lie nearest to it. With touching spheres as the atoms, it would be +0.013 meV per magnetic atom, in place of +0.003.", "In its projected form, r²SCAN sees the spin density only along the direction that is being tested, so a tilt of the spins away from that direction has no exchange field.", "The finest k-mesh has 512 points, with a smearing of 0.05 eV. The directions are compared by their free energies at that smearing. The PAW data and the cutoff, of 528 eV, are the defaults of the DFT code.", "The remaining notes are on the crystal's structure and ground state.", "Started from a learned potential's guess instead, DFT relaxes the crystal into another form, with space group P-1 and 26.36 Å³ per atom, which is 6 meV per atom lower, and which the energy above the hull doesn't count.", "The magnetic order is undecided, since the lowest states are too close to rank with confidence.", "The gap depends on the order: in r²SCAN+U and on the same k-points, another state, with opposed spins and no net moment, has a gap that is 0.18 eV wider."]}, "run_times": {"this_property": ["r²SCAN single point (12 atoms, 64 k-points, spin-polarised): 23 s on 8 vCPUs (Intel Xeon).", "NumPy and SciPy, dipolar sum over the spin density: 7 s on 8 vCPUs (Intel Xeon).", "r²SCAN single point with force-theorem magnetic anisotropy, continued from the converged state, 2 runs (12 atoms, 64 k-points, spin-polarised): 49 s and 2.4 min (512-point k-mesh for the non-self-consistent bands) on 8 vCPUs (Intel Xeon).", "Together these used 30 vCPU-minutes."]}}